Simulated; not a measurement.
{"formula": "KTl2OsCl8", "space_group": "P2/m", "property": "orbital make-up of the electronic states", "method": {"name": "r²SCAN+rVV10, with Löwdin's projections of the states", "program": "our DFT code", "known_error": "In our tests on 61 crystals, our DFT code and VASP agreed within 0.05 eV on a centre and 1 point on a share nine times in ten, but another choice of orbitals often changes a share by 10 to 60% of itself, and typically moves a centre by 0.1 eV, or by 0.3 for an early metal's d and 0.7 for a metal's p."}, "notes": ["Our DFT code projects the states on free atoms' orbitals, made orthogonal by Löwdin's method, and our own script averages over energy, so counts and shares are approximate.", "A shell's centre is the mean energy of the middle 80% of its filled states, over all its element's atoms, and its marks are the means around their 10% and 90% points. Its count includes its share of the bonds, so a formally empty shell has one too.", "Energies are from the valence-band top, and states are counted down to −12 eV, or −17 for K 3p, Tl 6s, Tl 6p and Cl 3p. A shell may have gaps between its marks, so its centre is a mean and needn't be a level. Weight in a distant band can pull a mark far out, and the centre too.", "The shares of the highest filled and the lowest empty state are means over any states that are degenerate with them. Those within 0.3 eV can differ, since a flatter band nearby can outweigh that state.", "The rest of the states lies in shells that aren't named, such as most elements' outer s, or in no orbital, as between the atoms. Most metals' empty p shells aren't projected on, so their neighbours' counts and shares take in part of that weight.", "These states are calculated without spin–orbit coupling, which would split Os 5d and Tl 6p, and could mix or swap the make-up of the band edges.", "The remaining notes are on the crystal's structure and ground state.", "The ground state's two gaps alone don't show whether spin–orbit coupling has inverted the bands.", "Without a U, the gap in r²SCAN+rVV10 of a compound with moments on an open d shell can be several times too narrow.", "The magnetic orders were compared without spin–orbit coupling, which is strong on Os, and can change which is lowest.", "r²SCAN+rVV10 can choose the wrong magnetic order, or give one to a crystal that really has none."], "caution": "The crystal's structure or ground state is in some doubt; see the notes after the results.", "values": {"filled_shells": {"K 3p": {"electrons_per_atom": 6.0, "centre_eV": -12.69, "lower_mark_eV": -12.8, "upper_mark_eV": -12.6}, "Tl 6s": {"electrons_per_atom": 1.9, "centre_eV": -3.54, "lower_mark_eV": -5.6, "upper_mark_eV": -0.3}, "Tl 6p": {"electrons_per_atom": 0.9, "centre_eV": null, "lower_mark_eV": null, "upper_mark_eV": -1.3}, "Os 5d": {"electrons_per_atom": 5.9, "centre_eV": -4.15, "lower_mark_eV": -5.8, "upper_mark_eV": -0.9}, "Cl 3p": {"electrons_per_atom": 5.4, "centre_eV": -2.87, "lower_mark_eV": -5.4, "upper_mark_eV": -1.3}}, "shares_within_0.3_eV_of_the_valence_band_top_percent": {"Cl 3p": 60, "Tl 6s": 29, "Os 5d": 9, "Tl 6p": 2, "the rest": 1}, "shares_within_0.3_eV_of_the_conduction_band_bottom_percent": {"Os 5d": 56, "Cl 3p": 35, "Tl 6s": 6, "Tl 6p": 1, "the rest": 2}, "shares_of_the_highest_filled_state_percent": {"Cl 3p": 61, "Tl 6s": 28, "Os 5d": 8, "Tl 6p": 1, "the rest": 1}, "shares_of_the_lowest_empty_state_percent": {"Os 5d": 68, "Cl 3p": 27, "Tl 6p": 2, "the rest": 3}}, "structure": {"cell": {"a": 5.707, "b": 8.965, "c": 7.44, "beta": 114.78}, "sites": [["K", "1a", 0, 0, 0], ["Tl", "2k", 0, 0.2413, 0.5], ["Os", "1b", 0, 0.5, 0], ["Cl", "2m", 0.3165, 0, 0.7323], ["Cl", "2n", 0.2295, 0.5, 0.8106], ["Cl", "4o", 0.2647, 0.3157, 0.2051]], "relaxed_in": "r²SCAN+rVV10", "starting_structure": "a calculated one from the Alexandria database"}, "ground_state": {"method": "r²SCAN+rVV10", "program": "our DFT code", "energy_above_hull_meV_per_atom": 91, "magnetic_order": "antiferromagnetic"}, "notes_on_the_results": {"notes": ["Part of Tl 6p lies far down, among the s bands, which pull its lower mark down to −15.4 eV, and can pull its centre too, which comes out at −5.46 eV, so neither is given as a value.", "The highest energy at which K 3p holds most of the states is −12.54 eV, and the next band begins 2.35 eV above that.", "The remaining notes are on the crystal's structure and ground state.", "The crystal's strongest bonds, judged by their lengths, formed layers before its relaxation, and now form a three-dimensional network."]}, "run_times": {"this_property": ["Our DFT code, r²SCAN+rVV10 single point with density of states (24 atoms, 80 k-points, 288-point k-mesh for the density of states, spin-polarised): 2.4 min on 16 vCPUs (Intel Xeon)."]}}